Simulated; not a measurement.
{"title": "On bare bixbyite Y₂O₃(111), one Y atom takes 3 Cl and then 1 PEt₃", "sort": "ligand addition", "process": "A model of a step in thermal atomic layer etching. Materials and reagents are varied systematically, so this pair needn't be a known or workable etch.", "surface": "bare bixbyite Y₂O₃(111). The reacting atom is one of the top Y atoms, chosen for its low coordination. It starts with 5 O as neighbours.", "notation": "Each energy is that of its equation's right side less the left, so it's negative where energy is released. What isn't in square brackets is a gas. PEt₃ is triethylphosphine.", "series": [{"series": "On oxides, a metal atom takes 3 Cl and then 1 PEt₃", "what_changes": "the surface", "here": "bare bixbyite Y₂O₃(111)"}, {"series": "On the (111) face of a bixbyite oxide, a metal atom takes 3 Cl and then 1 PEt₃", "what_changes": "the compound", "here": "Y₂O₃"}, {"series": "On bare bixbyite Y₂O₃(111), one Y atom takes 3 Cl and then 1 of a neutral base", "what_changes": "the ligand", "here": "PEt₃"}, {"series": "On bare bixbyite Y₂O₃(111), one Y atom takes 3 Cl and then one PEt₃ after another", "what_changes": "their number", "here": 1}], "method": {"slab": "The slab was cut from the bulk crystal, with 3 trilayers, of which the lowest is held. Its back is bare and relaxed. For this record DFT relaxed all but the 40 held atoms of the slab's 120 (Y₄₈O₇₂), in a periodic cell of 14.97 by 14.97 Å at 120° (1.94 nm²) that is 27.5 Å high.", "dft": "Plane-wave PAW DFT in our DFT code, with a cutoff of 570 eV (around which the plane waves fade out), the Γ point alone, Gaussian smearing of 0.02 eV and a dipole correction. Each gas is one molecule in a box, at the same cutoff. Structures were converged on r²SCAN+rVV10's own forces, to 0.03 eV/Å unless a doubt says otherwise, by our optimiser, in which a learned potential only chooses the next point. Each energy is then a single point with a search for lower electronic states, magnetic ones included. The values in HSE06-D3(BJ), rev-vdW-DF2, RPBE and ωB97M-V are such single points on r²SCAN+rVV10's structures, and not those methods' own minima or saddles. RPBE has no dispersion term, so can put a state that dispersion binds, as it does a large adsorbed molecule, far too high.", "search": "Each changed surface was searched with the potential PET-MAD-S 1.6, learned from r²SCAN without spin, with D3(BJ) added, in 480 to 912 relaxations from random starts, short hot dynamics, ligands placed anew, hops of anions and hops of protons. Only forms in which every ligand is whole and bonded to the reacting atom, and no other metal atom has moved by over 1.6 Å, were counted. Those counts include a deeper search, from new starts and with more moves of anions, for the surface with 3 Cl on its Y atom and 3 H on its O atoms, the surface with 3 Cl and 1 PEt₃ on its Y atom and 3 H on its O atoms and the surface without its Y atom and with 3 H in its place. Some of its starts had the Cl and OH where other ligands' searches had put them. The vacancy was also searched without the limit on moves, which gained 0.1 eV at most. Molecules' shapes and spins were searched with the learned potential OrbMol-v2. DFT relaxed the lowest one or few of each, and its own lowest is given. A lower form may exist.", "crystal": "The bulk crystal is Y₂O₃ in the space group Ia-3, relaxed in r²SCAN+rVV10, with a 3×3×3 mesh of k-points."}, "known_errors": ["This sort of step hasn't been checked against measurements on surfaces.", "A search with twice the effort and another seed led DFT to a form of one of the changed surfaces over 0.1 eV lower in 11 of 46 repeated cases (by up to 1.33 eV). Those repeats were made without any deeper search. On halides, slabs with 1.5 to 2.1 times the atoms changed 12 cases' energies by 0.076 eV on average (2.1% of their mean size), and by at most 0.22. VASP, on the same structures and where it found the same total moments, changed 26 cases' energies by 0.035 eV on average (1.3% of their mean size), and by at most 0.18. A finer k-mesh changed 24 cases' energies by 0.007 eV on average (0.2% of their mean size), and by at most 0.08.", "With two or more ligands on the atom, one search alone can miss a far lower form. ", "Molecules and crystals passed our check of the changes between like cases, against measured or tabulated enthalpies, which include the vibrations that these energies lack. r²SCAN+rVV10's mean errors, with their shares of the enthalpies' mean size, were 0.17 eV (5%) for 19 sublimations of halides, 0.10 eV (9%) for 13 gaseous dimers and adducts, 0.31 eV (33%) for 9 gas reactions that each exchange two to four F for Cl (half of it from InF₃ alone) and 0.33 eV (35%) for 4 reactions that form gaseous acetylacetonates. In the first two groups its values mostly lie above the enthalpies. On r²SCAN+rVV10's structures the four shares were 4, 8, 50 and 52% in HSE06-D3(BJ); 11, 10, 39 and 46% in rev-vdW-DF2; 43, 42, 41 and 53% in RPBE; 4, 5, 35 and 24% in ωB97M-V.", "Energies are electronic ones, extrapolated to no smearing, with no zero-point, thermal or entropy terms and no spin–orbit coupling. They hold for this slab and coverage, and the slab's size wasn't varied for this case.", "These are differences between minima. No barrier was calculated, nor any decomposition of the ligands, and each gas is the one written molecule, though some would condense or form larger ones."], "values": [{"quantity": "energy to take up the last ligand", "definition": "[the surface with 3 Cl on its Y atom and 3 H on its O atoms] + PEt₃ → [the surface with 3 Cl and 1 PEt₃ on its Y atom and 3 H on its O atoms]", "eV": {"r²SCAN+rVV10": -0.49, "HSE06-D3(BJ)": -0.67, "rev-vdW-DF2": -0.49, "RPBE": 0.18, "ωB97M-V": -0.66}, "agreement": "The 4 methods with dispersion agree on the sign, and span 0.18 eV, or 37% of r²SCAN+rVV10's value. RPBE, without dispersion, has the opposite sign to r²SCAN+rVV10."}, {"quantity": "energy for the atom to leave with its ligands", "definition": "[the surface with 3 Cl and 1 PEt₃ on its Y atom and 3 H on its O atoms] → [the surface without its Y atom and with 3 H in its place] + YCl₃(PEt₃)", "eV": {"r²SCAN+rVV10": 6.71, "HSE06-D3(BJ)": 6.95, "rev-vdW-DF2": 6.04, "RPBE": 3.59, "ωB97M-V": 7.19}, "agreement": "The 4 methods with dispersion agree on the sign, and span 1.15 eV, or 17% of r²SCAN+rVV10's value. RPBE, without dispersion, has the same sign as r²SCAN+rVV10."}, {"quantity": "energy of the whole removal from this site", "definition": "[the starting surface] + 3 HCl + PEt₃ → [the surface without its Y atom and with 3 H in its place] + YCl₃(PEt₃)", "eV": {"r²SCAN+rVV10": -1.81, "HSE06-D3(BJ)": -1.85, "rev-vdW-DF2": -1.6, "RPBE": -1.81, "ωB97M-V": -1.63}, "agreement": "The 4 methods with dispersion agree on the sign, and span 0.25 eV, or 14% of r²SCAN+rVV10's value. RPBE, without dispersion, has the same sign as r²SCAN+rVV10."}, {"quantity": "energy of the whole removal from the bulk crystal", "definition": "[one Y atom's share of the bulk crystal] + 3 HCl + PEt₃ → YCl₃(PEt₃) + 1.5 H₂O", "eV": {"r²SCAN+rVV10": -0.4, "HSE06-D3(BJ)": -0.45, "rev-vdW-DF2": -0.35, "RPBE": -0.93, "ωB97M-V": -0.25}, "agreement": "The 4 methods with dispersion agree on the sign, and span 0.20 eV, or 50% of r²SCAN+rVV10's value. RPBE, without dispersion, has the same sign as r²SCAN+rVV10."}], "notes": ["In the search for the surface with 3 Cl on its Y atom and 3 H on its O atoms, the learned potential met a form 0.67 eV below its own lowest, in which a ligand was no longer bonded to the reacting atom, and which DFT didn't calculate. That form was passed over, so the state may be metastable.", "With 3 Cl, 3 of the surface's own O have changed site. That state's energy includes this, on which the methods can differ much.", "In the search for the surface with 3 Cl and 1 PEt₃ on its Y atom and 3 H on its O atoms, the learned potential met a form 0.91 eV below its own lowest, in which a ligand was no longer bonded to the reacting atom, and which DFT didn't calculate. That form was passed over, so the state may be metastable.", "With 3 Cl and 1 PEt₃, 1 Cl lies under the surface, and no way there was calculated. So that state's energy isn't that of binding on top.", "With 3 Cl and 1 PEt₃, 2 of the surface's own O have changed site. That state's energy includes this, on which the methods can differ much."], "states": {"about": "All of these are r²SCAN+rVV10's, unless a key names another method. An atom's number is its place in the cell, and a bonded neighbour is any atom within about 1.3 times the sum of the covalent radii. A slab's gap and edges are those of the whole thin slab at its k-points, surface states and underside included, so they aren't the material's own. Where a molecule has no bound empty level, its LUMO is a state of its box. The dipole is the whole cell's, and is positive where its positive end is on top. Numbers differ from state to state. Positions are those of the reacting atom, its ligands and their bonded neighbours, or of the atoms around a vacancy, with the vacuum along +z.", "each": [{"state": "the starting surface", "formula": "Y₄₈O₇₂", "bonded_neighbours_Å": {"Y106": "O115 2.18, O80 2.20, O111 2.24, O109 2.24, O88 2.40"}, "bonds_that_tie_it_to_the_surface_Å": {"Y106": [2.18, 2.2, 2.24, 2.24, 2.4]}, "bader_charges_e": {"Y106": 2.19}, "gap_eV": {"r²SCAN+rVV10": 3.51, "HSE06-D3(BJ)": 4.38}, "band_edges_from_the_vacuum_eV": {"r²SCAN+rVV10": {"highest_filled": -5.7, "lowest_empty": -2.19}, "HSE06-D3(BJ)": {"highest_filled": -6.37, "lowest_empty": -1.99}}, "dipole_e_Å": 0.0, "positions_Å": "O80 9.28 3.36 11.06; O88 9.46 0.75 12.39; Y106 9.36 3.00 13.22; O109 7.29 2.23 13.59; O111 9.39 5.20 13.59; O115 11.37 2.33 13.72"}, {"state": "the surface with 3 Cl on its Y atom and 3 H on its O atoms", "formula": "Y₄₈H₃O₇₂Cl₃", "other_starts_relaxed_by_dft_lie_higher_by_eV": [0.62, 0.99, 1.55, 1.57, 1.78, 1.83], "bonded_neighbours_Å": {"Y106": "O109 2.10, O111 2.15, O88 2.21, Cl125 2.77, Cl121 2.79, Cl126 2.86", "H122": "O80 0.96", "H123": "O115 0.96", "H124": "O120 0.96"}, "bonds_that_tie_it_to_the_surface_Å": {"Y106": [2.1, 2.15, 2.21]}, "ligands'_bonds_to_metal_atoms_Å": ["Cl: Cl121–Y98 2.84, Cl121–Y103 2.80, Cl121–Y106 2.79", "Cl: Cl125–Y99 2.79, Cl125–Y106 2.77, Cl125–Y107 2.94", "Cl: Cl126–Y101 2.78, Cl126–Y104 2.82, Cl126–Y106 2.86"], "rise_from_its_starting_place_Å": -0.03, "bader_charges_e": {"Y106": 2.16, "Cl121": -0.8, "Cl125": -0.8, "Cl126": -0.8, "sum over the ligands": -2.4}, "gap_eV": {"r²SCAN+rVV10": 3.58, "HSE06-D3(BJ)": 4.45}, "dipole_e_Å": 0.04}, {"state": "the surface with 3 Cl and 1 PEt₃ on its Y atom and 3 H on its O atoms", "formula": "Y₄₈PC₆H₁₈O₇₂Cl₃", "other_starts_relaxed_by_dft_lie_higher_by_eV": [0.0, 0.0, 1.7, 1.7, 1.7, 1.75], "bonded_neighbours_Å": {"Y106": "O115 2.15, O111 2.19, O88 2.30, Cl148 2.72, Cl123 2.94, Cl124 2.98, P126 3.01", "H121": "O80 0.96", "H122": "O109 0.96", "H125": "O119 0.96"}, "bonds_that_tie_it_to_the_surface_Å": {"Y106": [2.15, 2.19, 2.3]}, "ligands'_bonds_to_metal_atoms_Å": ["Cl: Cl123–Y101 2.93, Cl123–Y104 2.80, Cl123–Y106 2.94", "Cl: Cl124–Y99 2.87, Cl124–Y103 2.93, Cl124–Y106 2.98", "PEt₃: P126–Y106 3.01", "Cl: Cl148–Y53 2.74, Cl148–Y60 2.74, Cl148–Y68 3.11, Cl148–Y106 2.72"], "rise_from_its_starting_place_Å": 0.83, "bader_charges_e": {"Y106": 2.15, "Cl123": -0.81, "Cl124": -0.81, "P126": 1.5, "Cl148": -0.81, "sum over the ligands": -2.39}, "gap_eV": {"r²SCAN+rVV10": 3.57, "HSE06-D3(BJ)": 4.42}, "band_edges_from_the_vacuum_eV": {"r²SCAN+rVV10": {"highest_filled": -5.39, "lowest_empty": -1.82}, "HSE06-D3(BJ)": {"highest_filled": -6.07, "lowest_empty": -1.65}}, "dipole_e_Å": 0.3, "positions_Å": "Y53 11.15 4.28 9.75; Y60 7.34 4.38 9.90; Y68 9.10 1.09 10.26; O80 11.23 8.77 14.34; O88 9.51 0.83 12.39; Y99 7.40 -0.11 13.08; Y101 11.41 6.69 13.11; Y103 11.56 0.06 13.25; Y104 7.51 6.64 13.20; Y106 9.33 2.41 14.05; O109 16.77 5.21 14.36; O111 7.20 2.05 13.66; O115 11.47 2.18 13.97; O119 14.90 2.03 14.26; H121 11.32 8.80 15.29; H122 16.68 5.32 15.31; Cl123 9.42 5.26 14.72; Cl124 9.37 -0.36 15.15; H125 14.68 1.96 15.20; P126 8.77 2.51 17.00; C127 8.30 4.10 17.79; C128 6.95 4.65 17.34; C129 10.31 2.08 17.92; C130 11.50 2.95 17.51; C131 7.57 1.30 17.72; C132 6.26 1.15 16.95; H133 8.32 3.97 18.88; H134 9.09 4.81 17.53; H135 6.81 5.67 17.71; H136 6.13 4.05 17.73; H137 6.86 4.68 16.25; H138 10.51 1.03 17.70; H139 10.11 2.16 19.00; H140 11.71 2.84 16.45; H141 12.39 2.66 18.07; H142 11.32 4.01 17.71; H143 7.39 1.59 18.76; H144 8.10 0.34 17.73; H145 5.69 2.08 16.92; H146 5.63 0.40 17.42; H147 6.43 0.85 15.92; Cl148 9.31 3.82 11.73"}, {"state": "PEt₃", "formula": "PC₆H₁₅", "other_starts_relaxed_by_dft_lie_higher_by_eV": [0.1], "bader_charges_e": {"P1": 1.51}}, {"state": "the surface without its Y atom and with 3 H in its place", "formula": "Y₄₇H₃O₇₂", "other_starts_relaxed_by_dft_lie_higher_by_eV": [0.07, 0.17], "bonded_neighbours_Å": {"H120": "O108 0.97", "H121": "O110 0.96", "H122": "O114 0.96", "O80": "Y60 2.18, Y53 2.19, Y68 2.25", "O108": "H120 0.97, Y106 2.28, Y99 2.29", "O88": "Y99 2.20, Y68 2.22, Y103 2.22", "O114": "H122 0.96, Y103 2.25, Y98 2.29", "O110": "H121 0.96, Y104 2.28, Y101 2.30"}, "gap_eV": {"r²SCAN+rVV10": 3.47, "HSE06-D3(BJ)": 4.33}, "dipole_e_Å": 0.17, "positions_Å": "O80 9.27 3.40 10.96; O88 9.50 0.53 12.39; O108 7.21 2.18 13.59; O110 9.44 5.61 14.13; O114 11.70 2.14 14.16; H120 8.04 2.54 13.25; H121 9.41 4.77 14.59; H122 11.26 2.61 14.87"}, {"state": "YCl₃(PEt₃)", "formula": "YPC₆H₁₅Cl₃", "other_starts_relaxed_by_dft_lie_higher_by_eV": [0.09], "bonded_neighbours_Å": {"Y1": "Cl3 2.47, Cl2 2.47, Cl4 2.47, P5 2.84"}, "bader_charges_e": {"Y1": 2.08, "Cl2": -0.74, "Cl3": -0.74, "Cl4": -0.74, "P5": 1.52}, "homo_lumo_gap_eV": {"r²SCAN+rVV10": 5.31, "HSE06-D3(BJ)": 6.13}, "positions_Å": "Y1 7.42 10.20 8.39; Cl2 8.17 9.25 6.24; Cl3 6.38 8.71 10.06; Cl4 7.26 12.65 8.67; P5 9.99 10.07 9.60; C6 11.36 10.47 8.44; C7 12.77 10.33 8.99; C8 10.21 11.22 11.01; C9 9.07 11.12 12.03; C10 10.38 8.42 10.28; C11 10.38 7.33 9.22; H12 11.21 9.83 7.56; H13 11.16 11.49 8.10; H14 12.99 9.31 9.30; H15 13.50 10.61 8.23; H16 12.94 10.99 9.85; H17 11.17 11.02 11.49; H18 10.25 12.22 10.59; H19 9.25 11.80 12.86; H20 8.98 10.11 12.44; H21 8.11 11.38 11.58; H22 11.35 8.46 10.80; H23 9.62 8.21 11.04; H24 11.13 7.50 8.45; H25 10.57 6.35 9.66; H26 9.41 7.27 8.71"}, {"state": "HCl", "formula": "HCl", "bonded_neighbours_Å": {"H1": "Cl2 1.28"}, "bader_charges_e": {"H1": 0.29, "Cl2": -0.29}}, {"state": "H₂O", "formula": "H₂O", "bonded_neighbours_Å": {"H1": "O2 0.96"}, "bader_charges_e": {"H1": 0.57, "O2": -1.14}}]}, "run_times": ["r²SCAN+rVV10 relaxation in our DFT code, with the learned potential PET-MAD choosing the steps, 23 runs (120 to 148 atoms): 65 to 313 s each on 16 vCPUs (AMD EPYC, Intel Xeon).", "r²SCAN+rVV10 single point in our DFT code, with a search for lower electronic states, 23 runs (120 to 148 atoms): 119 to 652 s each on 16 vCPUs (AMD EPYC, AMD EPYC 9755, Intel Xeon, Intel Xeon 6975P-C, Intel Xeon Platinum 8259CL).", "search for low forms with the learned potential PET-MAD and D3(BJ), 23 runs (122 to 150 atoms): 953 to 5,268 s each on 16 vCPUs (AMD EPYC, Intel Xeon).", "search for low forms with the learned potential PET-MAD and D3(BJ) (120 atoms): 2,345 s on 32 vCPUs (AMD EPYC).", "rev-vdW-DF2 single point in our DFT code, with a search for lower electronic states, 5 runs (120 to 148 atoms): 70 to 158 s each on 16 vCPUs (AMD EPYC, AMD EPYC 9755).", "RPBE single point in our DFT code, with a search for lower electronic states, 5 runs (120 to 148 atoms): 59 to 105 s each on 16 vCPUs (AMD EPYC, Intel Xeon).", "HSE06-D3(BJ) single point in our DFT code, with a search for lower electronic states, 3 runs (120 to 122 atoms): 18 to 21 s each on one H200.", "ωB97M-V single point in our DFT code, with a search for lower electronic states, 2 runs (120 to 122 atoms): 44 to 51 s each on one H200.", "HSE06-D3(BJ) single point in our DFT code, with a search for lower electronic states, 2 runs (126 to 148 atoms): 24 to 29 s each on one H100.", "ωB97M-V single point in our DFT code, with a search for lower electronic states, 3 runs (122 to 148 atoms): 58 to 78 s each on one H100.", "search for a molecule's low forms with the learned potential OrbMol-v2, 4 runs (2 to 26 atoms): 8 to 46 s each on 8 vCPUs (AMD EPYC, Intel Xeon).", "r²SCAN+rVV10 relaxation of a molecule in our DFT code, with the learned potential OrbMol-v2 choosing the steps, 6 runs (2 to 26 atoms): 13 to 116 s each on 16 vCPUs (AMD EPYC, Intel Xeon).", "r²SCAN+rVV10 single point of a molecule in our DFT code, with a search for lower electronic states, 4 runs (2 to 22 atoms): 32 to 63 s each on 8 vCPUs (AMD EPYC).", "rev-vdW-DF2 single point of a molecule in our DFT code, with a search for lower electronic states, 3 runs (2 to 22 atoms): 18 to 40 s each on 8 vCPUs (AMD EPYC).", "RPBE single point of a molecule in our DFT code, with a search for lower electronic states, 3 runs (2 to 22 atoms): 9 to 18 s each on 8 vCPUs (AMD EPYC).", "HSE06-D3(BJ) single point of a molecule in our DFT code, with a search for lower electronic states (22 atoms): 15 s on one H200.", "ωB97M-V single point of a molecule in our DFT code, with a search for lower electronic states (22 atoms): 21 s on one H200.", "r²SCAN+rVV10 single point of a molecule in our DFT code, with a search for lower electronic states, 2 runs (26 atoms): 78 to 189 s each on 16 vCPUs (AMD EPYC, Intel Xeon).", "rev-vdW-DF2 single point of a molecule in our DFT code, with a search for lower electronic states (26 atoms): 33 s on 16 vCPUs (AMD EPYC).", "RPBE single point of a molecule in our DFT code, with a search for lower electronic states (26 atoms): 50 s on 16 vCPUs (Intel Xeon).", "HSE06-D3(BJ) single point of a molecule in our DFT code, with a search for lower electronic states (26 atoms): 18 s on one H100.", "ωB97M-V single point of a molecule in our DFT code, with a search for lower electronic states (26 atoms): 53 s on one H100.", "HSE06-D3(BJ) single point of a molecule in our DFT code, with a search for lower electronic states, 2 runs (2 to 3 atoms): 17 to 20 s each on 8 vCPUs (AMD EPYC).", "ωB97M-V single point of a molecule in our DFT code, with a search for lower electronic states, 2 runs (2 to 3 atoms): 60 to 66 s each on 8 vCPUs (AMD EPYC).", "r²SCAN+rVV10 single point of the bulk crystal in our DFT code, with a search for lower electronic states (40 atoms): 28 s on 16 vCPUs (AMD EPYC).", "rev-vdW-DF2 single point of the bulk crystal in our DFT code, with a search for lower electronic states (40 atoms): 12 s on 16 vCPUs (AMD EPYC).", "RPBE single point of the bulk crystal in our DFT code, with a search for lower electronic states (40 atoms): 16 s on 16 vCPUs (AMD EPYC).", "HSE06-D3(BJ) single point of the bulk crystal in our DFT code, with a search for lower electronic states (40 atoms): 26 s on one H200.", "ωB97M-V single point of the bulk crystal in our DFT code, with a search for lower electronic states (40 atoms): 66 s on one H200."]}